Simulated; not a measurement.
{"formula": "Th2Al7", "space_group": "Pbam", "property": "plasma frequency and Fermi velocity", "method": {"name": "r²SCAN", "program": "The DFT code and BoltzTraP2 26.3.1", "known_error": "In our tests on 28 metals, its plasma frequencies missed the measured ones by 13% in the median and were mostly too high, most of all in the magnets Fe and FeSn, at 1.7 and 2.6 times the measured."}, "notes": ["BoltzTraP2 interpolated the bands from 693 irreducible k-points. The sums over the Fermi surface are at 300 K, without spin–orbit coupling. The plasma frequency is Drude's, unscreened. All electrons are taken to have one mean free path λ, which isn't calculated. Correlations that make electrons heavier are left out."], "values": {"plasma_frequency_eV": 3.57, "rms_fermi_velocity_1e5_m_per_s": 5.1, "resistivity_times_mean_free_path_1e-16_ohm_m2": 21.0, "lowest_plasma_frequency_eV": 3.41, "highest_plasma_frequency_eV": 3.67, "resistivity_times_mean_free_path_along_best_axis_1e-16_ohm_m2": 19.5, "resistivity_times_mean_free_path_along_worst_axis_1e-16_ohm_m2": 23.1}, "structure": {"cell": {"a": 5.863, "b": 11.468, "c": 5.534}, "sites": [["Th", "4g", 0.1446, 0.147, 0], ["Al", "2b", 0, 0, 0.5], ["Al", "4h", 0.0941, 0.7499, 0.5], ["Al", "8i", 0.1481, 0.4087, 0.2388]], "relaxed_in": "r²SCAN", "starting_structure": "a calculated one from the Materials Project"}, "ground_state": {"method": "r²SCAN", "program": "dft", "energy_above_hull_meV_per_atom": 20, "magnetic_order": "none"}, "notes_on_the_results": {"notes": ["The plasma frequency is 3.67 eV along a, 3.64 along c and 3.41 along b, with a root mean square of 3.57. On their own k-mesh, these sums have 0.39 states per eV and atom at the Fermi level.", "The resistivity times λ is 19.5 × 10⁻¹⁶ Ω m² along c, 20.7 along a and 23.1 along b, with a harmonic mean of 21.0."]}, "run_times": {"this_property": ["r²SCAN single point with band energies, 7 runs (18 atoms, 144 k-points): from 15 s (bands at 48 k-points) to 46 s (bands at 693 k-points) on 16 vCPUs (AMD EPYC), summing to 2.9 min.", "BoltzTraP2, band interpolation and Boltzmann transport, 4 runs (18 atoms, 10 bands): from 3 s (48 irreducible k-points) to 4 s (693 irreducible k-points) on 4 vCPUs (AMD EPYC), summing to 13 s.", "Together these used 48 vCPU-minutes."]}}